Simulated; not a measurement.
{"series": "A molecule breaks one of a surface atom's bonds (the proton's relay: none; the surface: Si(100)-(2×1), with one H on each dimer atom; the site: 1; the bond: to *Si (a back bond); the atom's end groups: H; the atom's bonds to the solid: 3; the reacting element: Ge)", "what_changes": "the etchant", "about": "These values are gathered from the members' own records, and the series may have further members that aren't given here. A pair of members is compared in the methods that have both. The methods disagree on it if two put it in opposite orders, each by more than any stated margin, and it's otherwise too close to tell if one is within that margin. Signs are counted likewise. A percentage is null where the mean size is within the margin. Agreement between methods doesn't show that they're right.", "quantities": [{"quantity": "the reaction energy, in eV", "methods_and_checks": ["Plane-wave PAW DFT on slabs in the DFT code, with no zero-point terms. A learned potential proposed the structures, r²SCAN+rVV10 converged them, and any other method is a single point on those. Where 17 saddles from the same search were set against experiments, mostly for small molecules on silicon and metals, r²SCAN+rVV10's energy from the gas was off by 0.38 eV on average (70% of their mean size), and too low in 16. Against seven measured activation energies of eliminations from silanes, halodisilanes and germanes in the gas, r²SCAN+rVV10 with zero-point terms was off by 0.18 eV on average (8%), and missed our mark on the changes between like reactions (0.28 eV off, or about 100% of their mean size). On those molecules ωB97M-V (7%) and CCSD(T) (5%) met our marks. The highest step of one atom's removal didn't predict the measured activation energies of eight whole etches of Si and SiO₂, and missed our mark. Three of those, all by halogens or their atoms, had a stage for which no path to a stable product was found, and the other five were off by 0.8 eV on average (about 80%). RPBE has no dispersion term, so can put a state that dispersion binds, as it does a large adsorbed molecule, far too high. The methods' agreement is therefore also counted without it."], "members": [{"member": "F₂", "note": "Its own record lists a doubt. A search for the etchant's first reaction there has a record of its own. It's to the lowest product found. The first search's product gives -6.07 eV in r²SCAN+rVV10. ", "r²SCAN+rVV10": -6.29, "HSE06-D3(BJ)": -6.03, "rev-vdW-DF2": -6.0, "RPBE": -5.41, "ωB97M-V": -6.37}, {"member": "HCl", "note": "Its own record lists a doubt. It's to the lowest product found. The first search's product gives +0.12 eV in r²SCAN+rVV10. ", "r²SCAN+rVV10": 0.03, "HSE06-D3(BJ)": 0.06, "rev-vdW-DF2": 0.02, "RPBE": 0.44, "ωB97M-V": 0.0}, {"member": "H₂O₂", "note": "Its own record lists a doubt. A search for the etchant's first reaction there has a record of its own.", "r²SCAN+rVV10": -3.48, "HSE06-D3(BJ)": -3.27, "rev-vdW-DF2": -3.28, "RPBE": -2.61, "ωB97M-V": -3.49}], "agreement": {"margin": 0.03, "all methods but RPBE": {"on_each_member's_sign": {"agree": 2, "disagree": 0, "too_close_to_tell": 1}, "on_each_pair's_order": {"agree": 3, "disagree": 0}}, "all methods": {"on_each_member's_sign": {"agree": 2, "disagree": 0, "too_close_to_tell": 1}, "on_each_pair's_order": {"agree": 3, "disagree": 0}}, "HSE06-D3(BJ) against r²SCAN+rVV10": {"on_each_member's_sign": {"agree": 2, "disagree": 0, "too_close_to_tell": 1}, "on_each_pair's_order": {"agree": 3, "disagree": 0}, "mean_difference": 0.167, "mean_absolute_difference_as_percent_of_the_mean_size": 5.1, "mean_absolute_difference_in_changes_between_members_as_percent_of_their_mean_size": 3.6}, "rev-vdW-DF2 against r²SCAN+rVV10": {"on_each_member's_sign": {"agree": 2, "disagree": 0, "too_close_to_tell": 1}, "on_each_pair's_order": {"agree": 3, "disagree": 0}, "mean_difference": 0.16, "mean_absolute_difference_as_percent_of_the_mean_size": 5.1, "mean_absolute_difference_in_changes_between_members_as_percent_of_their_mean_size": 4.7}, "ωB97M-V against r²SCAN+rVV10": {"on_each_member's_sign": {"agree": 2, "disagree": 0, "too_close_to_tell": 1}, "on_each_pair's_order": {"agree": 3, "disagree": 0}, "mean_difference": -0.04, "mean_absolute_difference_as_percent_of_the_mean_size": 1.2, "mean_absolute_difference_in_changes_between_members_as_percent_of_their_mean_size": 1.1}, "RPBE against r²SCAN+rVV10": {"on_each_member's_sign": {"agree": 2, "disagree": 0, "too_close_to_tell": 1}, "on_each_pair's_order": {"agree": 3, "disagree": 0}, "mean_difference": 0.72, "mean_absolute_difference_as_percent_of_the_mean_size": 22.0, "mean_absolute_difference_in_changes_between_members_as_percent_of_their_mean_size": 7.4}}}]}